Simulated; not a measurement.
{"formula": "YIrAl4", "space_group": "Cmcm", "property": "optical response and colour of a metal", "method": {"name": "r²SCAN", "program": "dft", "known_error": "In our tests on 21 metals, its reflectance near 633 nm missed the measured one by 4 percentage points in the median, but by 19 to 28 in copper, TiN and AuAl₂, and in an earlier test by 38 in VN."}, "notes": ["The spectrum is that of independent particles, without local fields or spin–orbit coupling. The free electrons' damping isn't calculated, but taken as 0.1 eV. The transitions between bands are smeared by 0.1 eV, and their lifetimes, which would smooth peaks and dips, are left out.", "A reflectance is a flat surface's at normal incidence, and the colour is that of its mirror reflection in daylight. They and ε are means over polarisations. The film is free-standing and has that mean ε, and the sunlight is AM1.5G. The sphere is far smaller than the wavelength, and a value for a range is a mean over photon energy.", "The lowest plasmon is taken as the first energy at which ε₁ rises through zero with an ε₂ under 2, or under 5 if that zero is sharp. The strongest peak of energy loss can lie far higher. Over 8 eV ε₁ often grazes zero, so the plasmon can be many eV wide, and another zero could have counted. Its energy hasn't been tested against measurement."], "values": {"unscreened_plasma_energy_of_free_electrons_eV": 4.48, "least_unscreened_plasma_energy_over_polarisations_eV": 2.69, "polarisation_of_plasmon_and_onset": "along a", "lowest_plasmon_eV": 16.31, "interband_onset_eV": null, "reflectance_percent": {"450 nm": 54, "550 nm": 56, "633 nm": 60, "650 nm": 60}, "permittivity_at_633_nm": {"ε1": -4.1, "ε2": 21}, "interband_ε2": {"0.5 eV": 50, "0.75 eV": 46, "1 eV": 41, "1.25 eV": 31, "1.5 eV": 26, "2 eV": 20, "3 eV": 16, "5 eV": 7.8}, "plasmonic_quality_−ε1/ε2_at_633_nm": 0.19, "colour_CIELAB": {"L*": 80, "a*": 2, "b*": 2, "C*": 3}, "sunlight_absorbed_by_an_opaque_piece_percent": 39, "daylight_through_a_10_nm_film_percent": 23, "width_of_hyperbolic_range_eV": 0.0, "absorption_of_a_small_sphere_in_water_um2_per_um3": {"400 to 700 nm": 14, "700 to 1350 nm": 4.6}, "mean_interband_ε2_from_800_to_2500_nm": 38}, "structure": {"cell": {"a": 4.157, "b": 15.74, "c": 6.688}, "sites": [["Y", "4c", 0, 0.38, 0.25], ["Ir", "4c", 0, 0.7238, 0.25], ["Al", "4a", 0, 0, 0], ["Al", "4c", 0, 0.5709, 0.25], ["Al", "8f", 0, 0.1867, 0.0528]], "relaxed_in": "r²SCAN", "starting_structure": "a calculated one from the Alexandria database"}, "ground_state": {"method": "r²SCAN", "program": "dft", "energy_above_hull_meV_per_atom": 102, "magnetic_order": "none"}, "notes_on_the_results": {"notes": ["The free electrons' plasma energy is 4.48 eV (5.6 along a, 2.7 along b and 4.6 along c). The plasmon is given for light polarised along a, where the crystal conducts best. With the transitions between bands, the lowest plasmon lies at 16.31 eV, where that polarisation's ε₁ rises through zero and ε₂, with the free electrons' part, is 0.40.", "For light polarised along a, the ε₂ of the transitions between bands is already over 1 at 0.3 eV, the lowest energy that is looked at, so no onset is given. A clear window, in which it stays under 1 just above the plasmon, is looked for only where the plasmon lies under 5 eV.", "At 633 nm, by axis, ε is −9.3 + 21i along a, 5.1 + 22i along b and −8.0 + 20i along c. Depending on the polarisation, it reflects 64% along a, 52% along b and 63% along c, a contrast of 12 points.", "The absorption of a small sphere of it in water has no strong, clear peak between 0.5 and 5 eV, but rises to 70 μm² per μm³ by 5 eV. The sphere's plasmon needs ε₁ near −3.5 and a small ε₂.", "From 0.39 eV to 2.91 eV, ε₁ is negative for one polarisation and positive for another. But to count as hyperbolic it has to be larger in size than ε₂ in both, and no such range is 0.05 eV wide. Within that stretch it comes nearest at 0.74 eV, where ε is −32 + 47i along a, 14 + 42i along b and −15 + 63i along c."]}, "run_times": {"this_property": ["r²SCAN single point with independent-particle optics (12 atoms, 360 k-points, 180-point k-mesh for the optics, 127 bands, k·p interpolation between the k-points): 1.8 min on 4 vCPUs (Intel Xeon)."]}}